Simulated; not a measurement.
{"formula": "Ba2SrMoO6", "space_group": "C2/m", "property": "infrared spectrum", "method": {"name": "r²SCAN, from the harmonic vibrations at Γ and the Born charges", "program": "dft", "known_error": "In our tests of r²SCAN on 200 measured infrared and Raman lines of 41 crystals, half of the frequencies were within 1.6% and nine in ten within 7%, soft ones worst, but no intensity was compared with a measurement."}, "notes": ["By symmetry, the optical modes are 7Ag + 5Bg, seen in Raman spectra alone; and 6Au + 9Bu, seen in infrared spectra alone.", "Only a few kinds of bond are examined in naming a mode's motion, so it may also stretch others.", "The lines are at their harmonic, transverse frequencies. Stability away from Γ wasn't calculated. Intensities are areas, averaged over directions and for a mole of the formula as it's written. A relative one has the largest as 100, and is null where symmetry forbids the line. Brackets give the direction of the field that is absorbed. Only the main shares of the kinetic energy are given.", "The remaining notes are on the crystal's structure and ground state.", "The gap in r²SCAN is typically 20 to 30% too narrow, by our tests."], "caution": "Some of these results are doubtful; see the notes after them.", "values": {"infrared_active_lines": 15, "strongest_line_cm-1": 527, "its_intensity_km_per_mol": 1757, "total_intensity_km_per_mol": 11552, "highest_polar_longitudinal_frequency_cm-1": 701, "lines": [{"frequency_cm-1": 59, "symmetry": "Bg", "relative_intensity": null, "raman_active": true, "kinetic_energy": "O 77%, Ba 23%", "motion": "turns MoO₆ groups"}, {"frequency_cm-1": 75, "symmetry": "Bg", "relative_intensity": null, "raman_active": true, "kinetic_energy": "O 87%", "motion": "turns MoO₆ groups"}, {"frequency_cm-1": 89, "symmetry": "Au (∥ b)", "relative_intensity": 29, "raman_active": false, "kinetic_energy": "O 43%, Ba 41%"}, {"frequency_cm-1": 98, "symmetry": "Ag", "relative_intensity": null, "raman_active": true, "kinetic_energy": "Ba 99%"}, {"frequency_cm-1": 107, "symmetry": "Bg", "relative_intensity": null, "raman_active": true, "kinetic_energy": "Ba 64%, O 36%"}, {"frequency_cm-1": 108, "symmetry": "Bu (⊥ b)", "relative_intensity": 26, "raman_active": false, "kinetic_energy": "Ba 48%, O 30%"}, {"frequency_cm-1": 108, "symmetry": "Ag", "relative_intensity": null, "raman_active": true, "kinetic_energy": "Ba 98%"}, {"frequency_cm-1": 127, "symmetry": "Bu (⊥ b)", "relative_intensity": 11, "raman_active": false, "kinetic_energy": "Ba 50%, Mo 17%, O 17%"}, {"frequency_cm-1": 154, "symmetry": "Au (∥ b)", "relative_intensity": 9, "raman_active": false, "kinetic_energy": "O 54%, Sr 39%"}, {"frequency_cm-1": 168, "symmetry": "Bu (⊥ b)", "relative_intensity": 35, "raman_active": false, "kinetic_energy": "Sr 66%, O 30%"}, {"frequency_cm-1": 170, "symmetry": "Au (∥ b)", "relative_intensity": 19, "raman_active": false, "kinetic_energy": "O 85%", "motion": "bends MoO₆ groups"}, {"frequency_cm-1": 190, "symmetry": "Ag", "relative_intensity": null, "raman_active": true, "kinetic_energy": "O 98%", "motion": "turns MoO₆ groups"}, {"frequency_cm-1": 193, "symmetry": "Bu (⊥ b)", "relative_intensity": 45, "raman_active": false, "kinetic_energy": "Sr 62%, O 30%"}, {"frequency_cm-1": 213, "symmetry": "Au (∥ b)", "relative_intensity": 9, "raman_active": false, "kinetic_energy": "O 75%, Sr 24%", "motion": "bends MoO₆ groups"}, {"frequency_cm-1": 255, "symmetry": "Bu (⊥ b)", "relative_intensity": 0, "raman_active": false, "kinetic_energy": "O 90%", "motion": "bends MoO₆ groups"}, {"frequency_cm-1": 308, "symmetry": "Au (∥ b)", "relative_intensity": 51, "raman_active": false, "kinetic_energy": "Mo 63%, O 31%", "motion": "bends MoO₆ groups"}, {"frequency_cm-1": 320, "symmetry": "Bu (⊥ b)", "relative_intensity": 63, "raman_active": false, "kinetic_energy": "Mo 56%, O 39%", "motion": "bends MoO₆ groups"}, {"frequency_cm-1": 326, "symmetry": "Bu (⊥ b)", "relative_intensity": 71, "raman_active": false, "kinetic_energy": "Mo 53%, O 41%", "motion": "bends MoO₆ groups"}, {"frequency_cm-1": 392, "symmetry": "Bg", "relative_intensity": null, "raman_active": true, "kinetic_energy": "O 100%", "motion": "bends MoO₆ groups"}, {"frequency_cm-1": 399, "symmetry": "Ag", "relative_intensity": null, "raman_active": true, "kinetic_energy": "O 100%", "motion": "bends MoO₆ groups"}, {"frequency_cm-1": 415, "symmetry": "Ag", "relative_intensity": null, "raman_active": true, "kinetic_energy": "O 100%", "motion": "bends MoO₆ groups"}, {"frequency_cm-1": 525, "symmetry": "Bu (⊥ b)", "relative_intensity": 99, "raman_active": false, "kinetic_energy": "O 94%", "motion": "stretches Mo–O antisymmetrically"}, {"frequency_cm-1": 527, "symmetry": "Au (∥ b)", "relative_intensity": 100, "raman_active": false, "kinetic_energy": "O 94%", "motion": "stretches Mo–O antisymmetrically"}, {"frequency_cm-1": 537, "symmetry": "Ag", "relative_intensity": null, "raman_active": true, "kinetic_energy": "O 100%", "motion": "stretches Mo–O antisymmetrically"}, {"frequency_cm-1": 537, "symmetry": "Bg", "relative_intensity": null, "raman_active": true, "kinetic_energy": "O 100%", "motion": "stretches Mo–O antisymmetrically"}, {"frequency_cm-1": 543, "symmetry": "Bu (⊥ b)", "relative_intensity": 91, "raman_active": false, "kinetic_energy": "O 95%", "motion": "stretches Mo–O antisymmetrically"}, {"frequency_cm-1": 782, "symmetry": "Ag", "relative_intensity": null, "raman_active": true, "kinetic_energy": "O 100%", "motion": "stretches Mo–O symmetrically"}]}, "structure": {"cell": {"a": 10.422, "b": 6.023, "c": 6.133, "beta": 124.99}, "sites": [["Ba", "4i", 0.2476, 0, 0.7404], ["Sr", "2a", 0, 0, 0], ["Mo", "2d", 0, 0.5, 0.5], ["O", "4i", 0.2818, 0, 0.209], ["O", "8j", 0.0407, 0.2747, 0.3238]], "relaxed_in": "r²SCAN", "starting_structure": "a calculated one from the Alexandria database"}, "ground_state": {"method": "r²SCAN", "program": "dft", "energy_above_hull_meV_per_atom": 0, "magnetic_order": "none"}, "notes_on_the_results": {"notes": ["The second strongest line, at 525 cm⁻¹, is 99% as strong as the strongest, so a small error could make them change places.", "The Born charges, as means over directions and each element's atoms, are 2.73 for Ba, 3.20 for Sr, 7.23 for Mo and −2.65 for O. A line's dipole needn't follow from the mean Born charges, since their principal values run from −4.39 to −1.70 for O."]}, "run_times": {"this_property": ["r²SCAN DFPT Γ-point phonons, permittivity and Born charges with their ground state (10 atoms, 105 k-points, further k-points of its own for the field's response): 23 s on 16 vCPUs (AMD EPYC)."]}}